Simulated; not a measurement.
{"formula": "Sr2Au3Ga4Ge", "space_group": "P-4m2", "property": "plasma frequency and Fermi velocity", "method": {"name": "r²SCAN", "program": "The DFT code and BoltzTraP2 26.3.1", "known_error": "In our tests on 28 metals, its plasma frequencies missed the measured ones by 13% in the median and were mostly too high, most of all in the magnets Fe and FeSn, at 1.7 and 2.6 times the measured."}, "notes": ["BoltzTraP2 interpolated the bands from 637 irreducible k-points. The sums over the Fermi surface are at 300 K, without spin–orbit coupling. The plasma frequency is Drude's, unscreened. All electrons are taken to have one mean free path λ, which isn't calculated. Correlations that make electrons heavier are left out."], "structure": {"cell": {"a": 4.467, "c": 10.702}, "sites": [["Sr", "2g", 0, 0.5, 0.2499], ["Au", "1a", 0, 0, 0], ["Au", "2g", 0, 0.5, 0.6278], ["Ga", "1c", 0.5, 0.5, 0.5], ["Ga", "1d", 0, 0, 0.5], ["Ga", "2g", 0, 0.5, 0.8668], ["Ge", "1b", 0.5, 0.5, 0]], "relaxed_in": "r²SCAN", "starting_structure": "a calculated one from the Alexandria database"}, "values": {"plasma_frequency_eV": 4.7, "rms_fermi_velocity_1e5_m_per_s": 6.61, "resistivity_times_mean_free_path_1e-16_ohm_m2": 15.4, "lowest_plasma_frequency_eV": 2.92, "highest_plasma_frequency_eV": 5.38, "resistivity_times_mean_free_path_along_best_axis_1e-16_ohm_m2": 12.0, "resistivity_times_mean_free_path_along_worst_axis_1e-16_ohm_m2": 35.5}, "ground_state": {"method": "r²SCAN", "program": "dft", "energy_above_hull_meV_per_atom": 8, "magnetic_order": "none"}, "notes_on_the_results": {"notes": ["The plasma frequency is 5.38 eV in the ab plane and 2.92 along c, with a root mean square of 4.70. On their own k-mesh, these sums have 0.41 states per eV and atom at the Fermi level.", "The resistivity times λ is 12.0 × 10⁻¹⁶ Ω m² in the ab plane and 35.5 along c, with a harmonic mean of 15.4."]}, "run_times": {"this_property": ["r²SCAN single point with band energies (10 atoms, 200 k-points, bands at 50 k-points): 36 s on 4 vCPUs (AMD EPYC).", "r²SCAN single point with band energies, 6 runs (10 atoms, 200 k-points): from 16 s (bands at 105 k-points) to 45 s (bands at 637 k-points) on 16 vCPUs (AMD EPYC), summing to 3.2 min.", "BoltzTraP2, band interpolation and Boltzmann transport, 4 runs (10 atoms, 5 bands): from 4 s (50 irreducible k-points) to 8 s (637 irreducible k-points) on 4 vCPUs (AMD EPYC), summing to 23 s.", "Together these used 56 vCPU-minutes."]}}